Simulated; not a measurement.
{"formula": "CaCd2In", "space_group": "Cmcm", "property": "relaxed structure and formation energy", "method": {"name": "r²SCAN", "program": "dft", "known_error": "On alloys and other crystals with few anions or none in our tests, it missed measured formation enthalpies by 0.05 eV per atom and volumes by 1.5% on average. Its competing phases and elements may have used any of our builds. Put on one zero, their energies agreed within 0.13 meV per atom in nine of ten, but about one magnetic run in fifty ended in another state."}, "notes": ["A learned potential took the relaxation's first steps, and DFT finished it. No distortion of lower symmetry was looked for, except any that an order of spins or orbitals brings, so the crystal may be unstable against one.", "The hull is built from a list of measured and predicted phases of these elements, in the same method. Most of those were relaxed by a learned potential and then loosely by DFT, which in a few left the potential's cell as it was.", "The states at the Fermi level are averaged over about 0.1 eV.", "The formation energy is relative to fcc Ca, hcp Cd and tetragonal In."], "structure": {"cell": {"a": 4.745, "b": 11.26, "c": 7.534}, "sites": [["Ca", "4c", 0, 0.081, 0.25], ["Cd", "8f", 0, 0.3778, 0.0545], ["In", "4c", 0, 0.7887, 0.25]], "relaxed_in": "r²SCAN", "before_relaxation": {"source": "a calculated one from the Alexandria database", "space_group": "Cmcm", "cell": {"a": 4.782, "b": 11.338, "c": 7.632}, "sites": [["Ca", "4c", 0, 0.0803, 0.25], ["Cd", "8f", 0, 0.3773, 0.0537], ["In", "4c", 0, 0.7884, 0.25]]}}, "values": {"formation_energy_eV_per_atom": -0.384, "energy_above_hull_meV_per_atom": 10, "cohesive_energy_eV_per_atom": 2.04, "band_gap_eV": 0.0, "states_at_fermi_level_per_eV_per_atom": 0.3, "unenhanced_sommerfeld_coefficient_mJ_per_K2_per_mol_of_atoms": 0.71, "density_g_per_cm3": 6.27, "volume_Å3_per_atom": 25.16, "magnetic_order": "none", "dimensions_of_bonding": 3, "is_polar": false, "nearest_neighbours_Å": {"Cd–Cd": 2.87, "Cd–In": 2.96, "Ca–In": 3.29}, "neighbours": {"Ca": "3 In (1 at 3.29 and 2 at 3.33 Å) and 10 Cd (4 at 3.33, 4 at 3.61 and 2 at 3.65 Å)", "Cd": "2 Cd at 2.87 and 2.95 Å, 3 In (1 at 2.96 and 2 at 2.97 Å) and 5 Ca (2 at 3.33, 2 at 3.61 and 1 at 3.65 Å)", "In": "6 Cd (2 at 2.96 and 4 at 2.97 Å) and 3 Ca (1 at 3.29 and 2 at 3.33 Å)"}, "lowest_mixture_of_other_formulas": [{"formula": "Ca2Cd11", "space_group": "Pm-3", "share_of_atoms": 0.464, "formation_energy_eV_per_atom": -0.228, "structure_is_by_analogy": true}, {"formula": "CaCdIn", "space_group": "Imm2", "share_of_atoms": 0.321, "formation_energy_eV_per_atom": -0.501, "structure_is_by_analogy": true}, {"formula": "CaIn2", "space_group": "P6_3/mmc", "share_of_atoms": 0.214, "formation_energy_eV_per_atom": -0.594, "structure_is_from": "the Materials Project"}], "energy_above_that_mixture_meV_per_atom": 10}, "notes_on_the_results": {"notes": ["Learned potentials relaxed some other structures of this formula and put them higher, and DFT didn't calculate them. The nearest is in space group Fm-3m, and is estimated to lie about 70 meV per atom higher.", "The relaxed crystal is itself among the listed phases, one from Alexandria.", "No lower state came from starting with parallel spins."]}, "run_times": {"relaxation_and_ground_state": ["The learned potential PET-MAD, first guess at the structure, which DFT may not use (8 atoms): 11 s on 4 vCPUs (AMD EPYC).", "r²SCAN single point, 5 runs (8 atoms): from 15 s (192 k-points, light settings) to 34 s (540 k-points) on 4 vCPUs (Intel Xeon), summing to 2.0 min.", "r²SCAN relaxation, 2 runs (8 atoms, 5 steps): 12 s (192 k-points) and 13 s (540 k-points) on 16 vCPUs (Intel Xeon).", "r²SCAN single point with band energies (8 atoms, 240 k-points, bands at 208 k-points): 14 s on 16 vCPUs (Intel Xeon).", "Together these used 19 vCPU-minutes."]}}